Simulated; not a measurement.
{"formula": "LaNiPH2", "space_group": "P6_3/mmc", "property": "band gap", "method": {"name": "HSE06, without phonons or spin–orbit coupling", "program": "dft", "known_error": "In our tests HSE06 closed several narrow gaps, of up to 0.3 eV, and an optical one of 0.75 eV. A zero can also be false where the real crystal has a lower symmetry."}, "values": {"band_gap_eV": 0.0}, "structure": {"cell": {"a": 4.084, "c": 8.555}, "sites": [["La", "2a", 0, 0, 0], ["Ni", "2c", "1/3", "2/3", 0.25], ["P", "2d", "1/3", "2/3", 0.75], ["H", "4f", "1/3", "2/3", 0.0693]], "relaxed_in": "r²SCAN", "starting_structure": "a calculated one, made by putting other elements into a structure from the Materials Project or the Crystallography Open Database and relaxing it with the learned potential PET-OMat"}, "ground_state": {"method": "r²SCAN", "program": "dft", "energy_above_hull_meV_per_atom": 0, "band_gap_eV": 0.0, "magnetic_order": "none"}, "run_times": {"this_property": ["HSE06 single point with band energies (10 atoms, 196 k-points, bands at 6 k-points): 32 s on 16 vCPUs (Intel Xeon).", "HSE06 single point (10 atoms, 196 k-points): 18 s on 16 vCPUs (Intel Xeon).", "Together these used 13 vCPU-minutes."]}}